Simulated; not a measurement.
{"formula": "Nb3VW4", "space_group": "P4/mmm", "property": "relaxed structure and formation energy", "method": {"name": "r²SCAN", "program": "dft", "known_error": "On alloys and other crystals with few anions or none in our tests, it missed measured formation enthalpies by 0.05 eV per atom and volumes by 1.5% on average. Its competing phases and elements may have used any of our builds. Put on one zero, their energies agreed within 0.13 meV per atom in nine of ten, but about one magnetic run in fifty ended in another state."}, "notes": ["A learned potential took the relaxation's first steps, and DFT finished it. No distortion of lower symmetry was looked for, except any that an order of spins or orbitals brings, so the crystal may be unstable against one.", "The values with spin–orbit coupling rest on a further run, with no atom moved. All the others leave it out.", "The hull is built from a list of measured and predicted phases of these elements, in the same method. Most of those were relaxed by a learned potential and then loosely by DFT, which in a few left the potential's cell as it was.", "In our tests the cohesive energies of 22 transition metals missed by 0.4 eV per atom on average, and a compound carries its elements' errors in proportion.", "The states at the Fermi level are averaged over about 0.1 eV.", "A label such as Nb1 counts that element's sites, in the structure's order.", "The formation energy is relative to bcc Nb, bcc V and bcc W.", "Our list of phases has no other structure of this formula, so none was compared."], "structure": {"cell": {"a": 3.191, "c": 12.749}, "sites": [["Nb", "1a", 0, 0, 0], ["Nb", "2g", 0, 0, 0.2547], ["V", "1b", 0, 0, 0.5], ["W", "2h", 0.5, 0.5, 0.1279], ["W", "2h", 0.5, 0.5, 0.3829]], "relaxed_in": "r²SCAN", "before_relaxation": {"source": "a calculated one from the Alexandria database", "space_group": "P4/mmm", "cell": {"a": 3.211, "c": 12.807}, "sites": [["Nb", "1a", 0, 0, 0], ["Nb", "2g", 0, 0, 0.2549], ["V", "1b", 0, 0, 0.5], ["W", "2h", 0.5, 0.5, 0.1279], ["W", "2h", 0.5, 0.5, 0.3831]]}}, "values": {"formation_energy_eV_per_atom": -0.021, "energy_above_hull_meV_per_atom": 49, "cohesive_energy_eV_per_atom": 7.0, "band_gap_eV": 0.0, "states_at_fermi_level_per_eV_per_atom": 0.65, "unenhanced_sommerfeld_coefficient_mJ_per_K2_per_mol_of_atoms": 1.54, "density_g_per_cm3": 13.62, "volume_Å3_per_atom": 16.23, "magnetic_order": "none", "formation_energy_with_spin_orbit_eV_per_atom": -0.012, "band_gap_with_spin_orbit_eV": 0.0, "states_at_fermi_level_with_spin_orbit_per_eV_per_atom": 0.65, "dimensions_of_bonding": 3, "is_polar": false, "nearest_neighbours_Å": {"V–W": 2.71, "Nb–W": 2.78}, "neighbours": {"Nb1": "8 W at 2.78 Å and 6 Nb (4 at 3.19 and 2 at 3.25 Å)", "Nb2": "8 W (4 at 2.78 and 4 at 2.79 Å), 1 V at 3.13 Å and 5 Nb (4 at 3.19 and 1 at 3.25 Å)", "V": "8 W at 2.71 Å, 2 Nb at 3.13 Å and 4 V at 3.19 Å", "W1": "8 Nb at 2.78 Å and 6 W (4 at 3.19, 1 at 3.25 and 1 at 3.26 Å)", "W2": "4 V at 2.71 Å, 4 Nb at 2.79 Å and 6 W (1 at 2.99, 4 at 3.19 and 1 at 3.25 Å)"}, "lowest_mixture_of_other_formulas": [{"formula": "NbW", "space_group": "Fd-3m", "share_of_atoms": 0.679, "formation_energy_eV_per_atom": -0.058, "structure_is_from": "OQMD"}, {"formula": "VW2", "space_group": "I4/mmm", "share_of_atoms": 0.214, "formation_energy_eV_per_atom": -0.096, "structure_is_from": "OQMD"}, {"formula": "Nb2V3W", "space_group": "R-3m", "share_of_atoms": 0.107, "formation_energy_eV_per_atom": -0.089, "structure_is_from": "Alexandria"}], "energy_above_that_mixture_meV_per_atom": 49}, "notes_on_the_results": {"notes": ["No lower state came from starting with parallel or opposed spins."]}, "run_times": {"relaxation_and_ground_state": ["The learned potential PET-OMat, first guess at the structure, which DFT may not use (8 atoms): 9 s on 4 vCPUs (AMD EPYC).", "r²SCAN single point, 9 runs: from 9 s (8 atoms, 256 k-points, light settings) to 32 s (16 atoms, 128 k-points, spin-polarised, light settings) on 4 vCPUs (AMD EPYC), summing to 2.6 min.", "r²SCAN single point (16 atoms, 128 k-points, spin-polarised, light settings): 12 s on 16 vCPUs (AMD EPYC).", "r²SCAN relaxation (8 atoms, 256 k-points, 5 steps): 17 s on 4 vCPUs (AMD EPYC).", "r²SCAN relaxation (8 atoms, 676 k-points, 3 steps): 8 s on 16 vCPUs (AMD EPYC).", "r²SCAN single point with band energies (8 atoms, 324 k-points, bands at 198 k-points): 13 s on 16 vCPUs (AMD EPYC).", "r²SCAN single point with density of states (8 atoms, 243 k-points, 1,944-point k-mesh for the density of states): 21 s on 4 vCPUs (AMD EPYC).", "r²SCAN+SOC single point with density of states (8 atoms, 243 k-points, 1,944-point k-mesh for the density of states): 23 s on 16 vCPUs (AMD EPYC).", "Together these used 29 vCPU-minutes."]}}